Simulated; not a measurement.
{"formula": "Ba2Rh3PtSn4", "space_group": "P-4m2", "property": "relaxed structure and formation energy", "method": {"name": "r²SCAN", "program": "dft", "known_error": "On alloys and other crystals with few anions or none in our tests, it missed measured formation enthalpies by 0.05 eV per atom and volumes by 1.5% on average. Its competing phases and elements may have used any of our builds. Put on one zero, their energies agreed within 0.13 meV per atom in nine of ten, but about one magnetic run in fifty ended in another state."}, "notes": ["A learned potential took the relaxation's first steps, and DFT finished it. No distortion of lower symmetry was looked for, except any that an order of spins or orbitals brings, so the crystal may be unstable against one.", "The values with spin–orbit coupling rest on a further run, with no atom moved. All the others leave it out.", "The hull is built from a list of measured and predicted phases of these elements, in the same method. Most of those were relaxed by a learned potential and then loosely by DFT, which in a few left the potential's cell as it was.", "In our tests the cohesive energies of 22 transition metals missed by 0.4 eV per atom on average, and a compound carries its elements' errors in proportion.", "The states at the Fermi level are averaged over about 0.1 eV.", "A label such as Rh1 counts that element's sites, in the structure's order.", "The formation energy is relative to bcc Ba, fcc Rh, fcc Pt and grey Sn.", "Our list of phases has no other structure of this formula, so none was compared.", "r²SCAN puts grey tin, the reference for Sn, about 0.1 eV per atom too far below white tin, the metal (against the real difference in Mehl et al., arXiv:2010.07168). So a metal's formation energy can be about 0.1 eV too high for each Sn atom, as our fit to measured intermetallics also finds, with a wide scatter. That changes its energy above the hull only where elemental Sn is a competing phase."], "structure": {"cell": {"a": 4.712, "c": 10.648}, "sites": [["Ba", "2g", 0, 0.5, 0.2438], ["Rh", "1a", 0, 0, 0], ["Rh", "2g", 0, 0.5, 0.6248], ["Pt", "1b", 0.5, 0.5, 0], ["Sn", "1c", 0.5, 0.5, 0.5], ["Sn", "1d", 0, 0, 0.5], ["Sn", "2g", 0, 0.5, 0.879]], "relaxed_in": "r²SCAN", "before_relaxation": {"source": "a calculated one from the Alexandria database", "space_group": "P-4m2", "cell": {"a": 4.741, "c": 10.743}, "sites": [["Ba", "2g", 0, 0.5, 0.2443], ["Rh", "1a", 0, 0, 0], ["Rh", "2g", 0, 0.5, 0.624], ["Pt", "1b", 0.5, 0.5, 0], ["Sn", "1c", 0.5, 0.5, 0.5], ["Sn", "1d", 0, 0, 0.5], ["Sn", "2g", 0, 0.5, 0.8771]]}}, "values": {"formation_energy_eV_per_atom": -0.672, "energy_above_hull_meV_per_atom": 48, "cohesive_energy_eV_per_atom": 4.58, "band_gap_eV": 0.0, "states_at_fermi_level_per_eV_per_atom": 0.7, "unenhanced_sommerfeld_coefficient_mJ_per_K2_per_mol_of_atoms": 1.65, "density_g_per_cm3": 8.8, "volume_Å3_per_atom": 23.65, "magnetic_order": "none", "formation_energy_with_spin_orbit_eV_per_atom": -0.662, "band_gap_with_spin_orbit_eV": 0.0, "states_at_fermi_level_with_spin_orbit_per_eV_per_atom": 0.71, "dimensions_of_bonding": 3, "is_polar": false, "nearest_neighbours_Å": {"Pt–Sn": 2.69, "Rh–Sn": 2.69, "Ba–Rh": 3.51}, "neighbours": {"Ba": "6 Rh (2 at 3.51 and 4 at 3.61 Å), 2 Pt at 3.51 Å and 8 Sn (4 at 3.58 and 4 at 3.60 Å) [1 more Sn at 3.89 Å]", "Rh1": "4 Sn at 2.69 Å, 4 Pt at 3.33 Å and 4 Ba at 3.51 Å", "Rh2": "5 Sn at 2.71 Å and 4 Ba at 3.61 Å", "Pt": "4 Sn at 2.69 Å, 4 Rh at 3.33 Å and 4 Ba at 3.51 Å", "Sn1 and Sn2": "4 Rh at 2.71 Å, 4 Sn at 3.33 Å and 4 Ba at 3.60 Å", "Sn3": "3 Rh (2 at 2.69 and 1 at 2.71 Å), 2 Pt at 2.69 Å and 4 Ba at 3.58 Å [1 more Ba at 3.89 Å]"}, "lowest_mixture_of_other_formulas": [{"formula": "BaRh2Sn2", "space_group": "I4/mmm", "share_of_atoms": 0.5, "formation_energy_eV_per_atom": -0.663, "structure_is_by_analogy": true}, {"formula": "BaRhPtSn2", "space_group": "P4/nmm", "share_of_atoms": 0.5, "formation_energy_eV_per_atom": -0.776, "structure_is_by_analogy": true}], "energy_above_that_mixture_meV_per_atom": 48}, "notes_on_the_results": {"notes": ["No lower state came from starting with parallel or opposed spins."]}, "run_times": {"relaxation_and_ground_state": ["The learned potential PET-MAD, first guess at the structure, which DFT may not use (10 atoms): 16 s on 4 vCPUs (AMD EPYC).", "r²SCAN single point, 8 runs: from 15 s (10 atoms, 128 k-points, light settings) to 69 s (20 atoms, 64 k-points, spin-polarised, light settings) on 4 vCPUs (AMD EPYC), summing to 4.2 min.", "r²SCAN single point (20 atoms, 64 k-points, spin-polarised, light settings): 25 s on 16 vCPUs (AMD EPYC).", "r²SCAN relaxation (10 atoms, 192 k-points, 5 steps): 17 s on 16 vCPUs (AMD EPYC).", "r²SCAN single point with band energies (10 atoms, 196 k-points, bands at 121 k-points): 20 s on 16 vCPUs (AMD EPYC).", "r²SCAN single point with density of states (10 atoms, 72 k-points, 576-point k-mesh for the density of states): 30 s on 4 vCPUs (AMD EPYC).", "r²SCAN+SOC single point with density of states (10 atoms, 72 k-points, 576-point k-mesh for the density of states): 32 s on 16 vCPUs (AMD EPYC).", "Together these used 45 vCPU-minutes."]}}